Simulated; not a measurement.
{"formula": "RbKSiSeS2", "space_group": "C2/m", "property": "relaxed structure and formation energy", "method": {"name": "r²SCAN+rVV10", "program": "dft"}, "notes": ["A learned potential took the relaxation's first steps, and DFT finished it. No distortion of lower symmetry was looked for, except any that an order of spins or orbitals brings, so the crystal may be unstable against one.", "The hull is built from a list of measured and predicted phases of these elements, in the same method. Most of those were relaxed by a learned potential and then loosely by DFT, which in a few left the potential's cell as it was.", "A label such as S1 counts that element's sites, in the structure's order.", "The formation energy is relative to bcc Rb, bcc K, diamond Si, trigonal Se and orthorhombic S₈.", "Our list of phases has no other structure of this formula, so none was compared.", "The gap in r²SCAN+rVV10 is typically 20 to 30% too narrow, by our tests."], "structure": {"cell": {"a": 13.398, "b": 6.809, "c": 9.599, "beta": 127}, "sites": [["Rb", "4i", 0.1908, 0, 0.8057], ["K", "4i", 0.414, 0, 0.6418], ["Si", "4i", 0.117, 0, 0.1823], ["Se", "4i", 0.3032, 0, 0.2359], ["S", "4g", 0, 0.2383, 0], ["S", "4i", 0.117, 0, 0.3976]], "relaxed_in": "r²SCAN+rVV10", "before_relaxation": {"source": "a calculated one from the Open Quantum Materials Database", "space_group": "C2/m", "cell": {"a": 13.706, "b": 6.903, "c": 9.844, "beta": 127.18}, "sites": [["Rb", "4i", 0.1894, 0, 0.8053], ["K", "4i", 0.4108, 0, 0.6322], ["Si", "4i", 0.1151, 0, 0.1797], ["Se", "4i", 0.2996, 0, 0.2325], ["S", "4g", 0, 0.2359, 0], ["S", "4i", 0.1156, 0, 0.3913]]}}, "values": {"formation_energy_eV_per_atom": -1.257, "energy_above_hull_meV_per_atom": 3, "cohesive_energy_eV_per_atom": 3.83, "band_gap_eV": 2.86, "gap_is_direct": false, "least_direct_gap_eV": 2.94, "density_g_per_cm3": 2.81, "volume_Å3_per_atom": 29.14, "magnetic_order": "none", "dimensions_of_bonding": 3, "is_polar": false, "nearest_neighbours_Å": {"Si–S": 2.07, "Si–Se": 2.22, "K–S": 3.18, "Rb–S": 3.34}, "neighbours": {"Rb": "4 S (1 at 3.34, 1 at 3.41 and 2 at 3.81 Å) and 3 Se (2 at 3.43 and 1 at 3.44 Å) [distorted RbS₄Se₃ pentagonal bipyramid; 2 more S at 4.29 Å]", "K": "5 S (1 at 3.18, 2 at 3.40 and 2 at 3.42 Å) and 2 Se at 3.22 and 3.23 Å", "Si": "3 S (1 at 2.07 and 2 at 2.20 Å) and 1 Se at 2.22 Å [SiS₃Se tetrahedron, angles 95 to 116°]", "Se": "1 Si at 2.22 Å, 2 K at 3.22 and 3.23 Å and 3 Rb (2 at 3.43 and 1 at 3.44 Å)", "S1": "2 Si at 2.20 Å (85° apart), 2 K at 3.40 Å and 2 Rb at 3.81 Å", "S2": "1 Si at 2.07 Å, 3 K (1 at 3.18 and 2 at 3.42 Å) and 2 Rb at 3.34 and 3.41 Å"}, "shortest_distances_of_other_pairs_Å": {"Si–Si": 2.98, "K–Si": 3.76}, "lowest_mixture_of_other_formulas": [{"formula": "K2SiSeS2", "space_group": "P-1", "share_of_atoms": 0.5, "formation_energy_eV_per_atom": -1.254, "structure_is_from": "OQMD"}, {"formula": "Rb2SiSeS2", "space_group": "C2/m", "share_of_atoms": 0.5, "formation_energy_eV_per_atom": -1.267, "structure_is_from": "OQMD"}], "energy_above_that_mixture_meV_per_atom": 3}, "notes_on_the_results": {"notes": ["Through its 1 Se and 3 S, Si shares an edge with 1 Si. That count leaves out Rb and K.", "No moments survive from a start with parallel spins.", "The band gap is indirect, from Γ to the zone-boundary point k = (1, 0, −0.5). The least direct gap lies at the zone-boundary point k = (1, 0, −0.5). Here k is in the reciprocal axes of the conventional cell."], "on_the_method": {"known_error": "On compounds with a large volume per atom in our tests, it missed measured formation enthalpies by 0.06 eV per atom and volumes by 1.7% on average. Its competing phases and elements may have used any of our builds. Put on one zero, their energies agreed within 0.13 meV per atom in nine of ten, but about one magnetic run in fifty ended in another state."}}, "run_times": {"relaxation_and_ground_state": ["The learned potential PET-MAD, first guess at the structure, which DFT may not use (12 atoms): 17 s on 4 vCPUs (Intel Xeon).", "r²SCAN+rVV10 single point (12 atoms, 36 k-points, spin-polarised): 23 s on 4 vCPUs (Intel Xeon).", "r²SCAN+rVV10 single point (12 atoms, 120 k-points): 7 s on 16 vCPUs (Intel Xeon).", "r²SCAN+rVV10 relaxation (12 atoms, 36 k-points, 7 steps): 11 s on 16 vCPUs (Intel Xeon).", "r²SCAN+rVV10 single point with band energies (12 atoms, 36 k-points, bands at 62 k-points): 9 s on 16 vCPUs (Intel Xeon).", "r²SCAN+rVV10 single point with band energies (12 atoms, 36 k-points, bands at 11 k-points): 14 s on 4 vCPUs (Intel Xeon).", "Together these used 11 vCPU-minutes."]}}